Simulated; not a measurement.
{"formula": "Ag4Au5Ga", "space_group": "P-1", "property": "plasma frequency and Fermi velocity", "method": {"name": "r²SCAN", "program": "The DFT code and BoltzTraP2 26.3.1", "known_error": "In our tests on 28 metals, its plasma frequencies missed the measured ones by 13% in the median and were mostly too high, most of all in the magnets Fe and FeSn, at 1.7 and 2.6 times the measured."}, "notes": ["BoltzTraP2 interpolated the bands from 13106 irreducible k-points. The sums over the Fermi surface are at 300 K, without spin–orbit coupling. The plasma frequency is Drude's, unscreened. All electrons are taken to have one mean free path λ, which isn't calculated. Correlations that make electrons heavier are left out."], "values": {"plasma_frequency_eV": 6.84, "rms_fermi_velocity_1e5_m_per_s": 10.7, "resistivity_times_mean_free_path_1e-16_ohm_m2": 11.7, "lowest_plasma_frequency_eV": 6.43, "highest_plasma_frequency_eV": 7.07, "resistivity_times_mean_free_path_along_best_axis_1e-16_ohm_m2": 11.1, "resistivity_times_mean_free_path_along_worst_axis_1e-16_ohm_m2": 12.8}, "structure": {"cell": {"a": 4.999, "b": 5.755, "c": 6.523, "alpha": 76.69, "beta": 75.06, "gamma": 75.09}, "sites": [["Ag", "2i", 0.2049, 0.2951, 0.6013], ["Ag", "2i", 0.3958, 0.0972, 0.2021], ["Au", "1a", 0, 0, 0], ["Au", "2i", 0.1972, 0.7911, 0.6079], ["Au", "2i", 0.3914, 0.5984, 0.1982], ["Ga", "1c", 0, 0.5, 0]], "relaxed_in": "r²SCAN", "starting_structure": "a calculated one from the Alexandria database"}, "ground_state": {"method": "r²SCAN", "program": "dft", "energy_above_hull_meV_per_atom": 31, "magnetic_order": "none"}, "notes_on_the_results": {"notes": ["The plasma frequency is 7.07 eV at 5° from [1−11], 6.98 at 16° from [1−1−1] and 6.43 at 12° from [110], with a root mean square of 6.84. On their own k-mesh, these sums have 0.27 states per eV and atom at the Fermi level.", "The resistivity times λ is 11.1 × 10⁻¹⁶ Ω m² at 22° from [1−11], 11.5 at 23° from the normal to the ab plane and 12.8 at 11° from [110], with a harmonic mean of 11.7."]}, "run_times": {"this_property": ["r²SCAN single point with band energies, 30 runs (10 atoms, 240 k-points): from 12 s (bands at 212 k-points) to 35 s (bands at 819 k-points) on 16 vCPUs (AMD EPYC), summing to 13 min.", "BoltzTraP2, band interpolation and Boltzmann transport, 3 runs (10 atoms, 6 bands): from 11 s (212 irreducible k-points) to 18 s (1,597 irreducible k-points) on 4 vCPUs (AMD EPYC), summing to 43 s.", "BoltzTraP2, band interpolation and Boltzmann transport, 2 runs (10 atoms, 6 bands): 54 s (4,591 irreducible k-points) and 8.2 min (13,106 irreducible k-points) on 32 vCPUs (AMD EPYC).", "Together these used 8.4 vCPU-hours."]}}